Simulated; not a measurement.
{"formula": "LaNi4Pt", "space_group": "Cmmm", "property": "relaxed structure and formation energy", "method": {"name": "r²SCAN", "program": "dft", "known_error": "On magnetic metals in our tests, it missed measured formation enthalpies by 0.08 eV per atom and volumes by 2% on average. Its competing phases and elements may have used any of our builds. Put on one zero, their energies agreed within 0.13 meV per atom in nine of ten, but about one magnetic run in fifty ended in another state."}, "notes": ["A learned potential took the relaxation's first steps, and DFT finished it. No distortion of lower symmetry was looked for, except any that an order of spins or orbitals brings, so the crystal may be unstable against one.", "The values with spin–orbit coupling rest on a further run, with no atom moved and the spins started along c. All the others leave it out.", "The hull is built from a list of measured and predicted phases of these elements, in the same method. Most of those were relaxed by a learned potential and then loosely by DFT, which in a few left the potential's cell as it was.", "In our tests the cohesive energies of 22 transition metals missed by 0.4 eV per atom on average, and a compound carries its elements' errors in proportion.", "The states at the Fermi level are averaged over about 0.1 eV.", "A label such as Ni1 counts that element's sites, in the structure's order.", "The formation energy is relative to double hcp La, ferromagnetic fcc Ni and fcc Pt.", "Our list of phases has no other structure of this formula, so none was compared.", "The relaxed crystal is itself among the listed phases, one from the Materials Project.", "r²SCAN can give a metal moments that are too large, or that the real one lacks, and can choose the wrong order."], "values": {"formation_energy_eV_per_atom": -0.446, "energy_above_hull_meV_per_atom": 0, "cohesive_energy_eV_per_atom": 5.15, "band_gap_eV": 0.0, "states_at_fermi_level_per_eV_per_atom": 0.68, "unenhanced_sommerfeld_coefficient_mJ_per_K2_per_mol_of_atoms": 1.6, "density_g_per_cm3": 10.58, "volume_Å3_per_atom": 14.88, "magnetic_order": "ferromagnetic", "kind_of_order_is_decided_in_this_method": true, "net_moment_μB_per_formula_unit": 1.74, "formation_energy_with_spin_orbit_eV_per_atom": -0.442, "band_gap_with_spin_orbit_eV": 0.0, "states_at_fermi_level_with_spin_orbit_per_eV_per_atom": 0.68, "dimensions_of_bonding": 3, "is_polar": false, "nearest_neighbours_Å": {"Ni–Ni": 2.42, "Ni–Pt": 2.58, "La–Ni": 2.88}, "neighbours": {"La": "14 Ni (2 at 2.88, 4 at 2.97 and 8 at 3.27 Å), 4 Pt at 3.17 Å and 2 La at 4.00 Å", "Ni1": "6 Ni (4 at 2.42 and 2 at 2.45 Å), 2 Pt at 2.58 Å and 4 La at 3.27 Å [icosahedron]", "Ni2": "6 Ni (4 at 2.42 and 2 at 2.73 Å), 2 Pt at 2.61 Å and 3 La (1 at 2.88 and 2 at 2.97 Å)", "Pt": "8 Ni (4 at 2.58 and 4 at 2.61 Å) and 4 La at 3.17 Å [distorted icosahedron]"}, "lowest_mixture_of_other_formulas": [{"formula": "Ni", "share_of_atoms": 0.667}, {"formula": "LaPt", "space_group": "Cmcm", "share_of_atoms": 0.333, "formation_energy_eV_per_atom": -1.273, "structure_is_from": "the Materials Project"}], "energy_above_that_mixture_meV_per_atom": -22}, "structure": {"cell": {"a": 4.904, "b": 9.097, "c": 4.004}, "sites": [["La", "2a", 0, 0, 0], ["Ni", "4f", 0.25, 0.25, 0.5], ["Ni", "4i", 0, 0.3163, 0], ["Pt", "2c", 0.5, 0, 0.5]], "relaxed_in": "r²SCAN", "before_relaxation": {"source": "a calculated one from the Materials Project", "space_group": "Cmmm", "cell": {"a": 4.901, "b": 9.088, "c": 4.007}, "sites": [["La", "2a", 0, 0, 0], ["Ni", "4f", 0.25, 0.25, 0.5], ["Ni", "4i", 0, 0.3168, 0], ["Pt", "2c", 0.5, 0, 0.5]]}}, "run_times": {"relaxation_and_ground_state": ["The learned potential PET-OMat, first guess at the structure, which DFT may not use (6 atoms): 9 s on 4 vCPUs (AMD EPYC).", "r²SCAN single point, 8 runs: from 6 s (6 atoms, 504 k-points, light settings) to 70 s (12 atoms, 252 k-points, spin-polarised, light settings) on 4 vCPUs, summing to 3.6 min.", "r²SCAN single point (12 atoms, 320 k-points, spin-polarised, light settings): 15 s on 16 vCPUs (AMD EPYC).", "r²SCAN relaxation (6 atoms, 420 k-points, spin-polarised, 5 steps): 13 s on 16 vCPUs (AMD EPYC).", "r²SCAN single point, 10 runs (spin-polarised): from 34 s (6 atoms, 504 k-points, light settings) to 29 min (12 atoms, 288 k-points, light settings) on 4 vCPUs, summing to 61 min.", "r²SCAN single point, 2 runs (12 atoms, spin-polarised, light settings): 16 s (252 k-points) and 42 s (288 k-points) on 16 vCPUs (AMD EPYC).", "r²SCAN relaxation (12 atoms, 504 k-points, spin-polarised, 5 steps): 9.8 min on 4 vCPUs (Intel Xeon Platinum 8259CL).", "r²SCAN single point with band energies (6 atoms, 960 k-points, bands at 393 k-points, spin-polarised): 32 s on 4 vCPUs (AMD EPYC 9R45).", "r²SCAN single point with density of states (6 atoms, 216 k-points, 1,728-point k-mesh for the density of states, spin-polarised): 17 s on 4 vCPUs (Intel Xeon 6975P-C).", "r²SCAN+SOC single point with density of states (6 atoms, 216 k-points, 1,728-point k-mesh for the density of states): 73 s on 16 vCPUs (AMD EPYC).", "Together these used 5.7 vCPU-hours."]}}